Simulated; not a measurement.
{"formula": "CrMnFeSi", "space_group": "F-43m", "property": "Bader charges", "method": {"name": "r²SCAN, with Bader's analysis of the density", "program": "our DFT code", "known_error": "In our tests on over 100 crystals, our DFT code's and VASP's mean charges of an element differed by 0.01 e in the median, and by about 0.3 e at most, in perchlorates, where our DFT code's match a calculation with all the electrons."}, "notes": ["A Bader charge is not an oxidation state: in a salt it's usually smaller, and in an alloy it also counts how the atoms share the space.", "Our own script averages the atoms' charges, and gives any maximum of the density on a bond between two like atoms of a non-metal or metalloid to those atoms.", "Electrons between the atoms, as in an electride, count as an atom's unless the density has a maximum there.", "The remaining notes are on the crystal's structure and ground state.", "r²SCAN puts the magnetic metals Cr, Fe and Co too low in energy beside many of their compounds, so one that has been made can seem unstable, most of all where that element is among its competing phases.", "r²SCAN can give a metal moments that are too large, or that the real one lacks, and can choose the wrong order."], "structure": {"cell": {"a": 5.568}, "sites": [["Cr", "4a", 0, 0, 0], ["Mn", "4c", 0.25, 0.25, 0.25], ["Fe", "4d", 0.75, 0.75, 0.75], ["Si", "4b", 0.5, 0.5, 0.5]], "relaxed_in": "r²SCAN", "starting_structure": "a calculated one from the Open Quantum Materials Database"}, "values": {"mean_charges_e": {"Cr": 0.68, "Mn": -0.12, "Fe": -0.39, "Si": -0.17}, "mean_basin_volumes_Å3": {"Cr": 9.3, "Mn": 10.8, "Fe": 11.2, "Si": 11.9}}, "ground_state": {"method": "r²SCAN", "program": "our DFT code", "energy_above_hull_meV_per_atom": 177, "magnetic_order": "ferrimagnetic"}, "run_times": {"this_property": ["Our DFT code, r²SCAN single point with Bader charges (4 atoms, 5,488 k-points, spin-polarised): 93 s on 4 vCPUs (AMD EPYC)."]}}